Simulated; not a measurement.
{"formula": "Mg2Ni2Al", "space_group": "C2/c", "property": "optical response and colour of a metal", "method": {"name": "r²SCAN", "program": "dft", "known_error": "In our tests on 21 metals, its reflectance near 633 nm missed the measured one by 4 percentage points in the median, but by 19 to 28 in copper, TiN and AuAl₂, and in an earlier test by 38 in VN."}, "notes": ["The spectrum is that of independent particles, without local fields or spin–orbit coupling. The free electrons' damping isn't calculated, but taken as 0.1 eV. The transitions between bands are smeared by 0.1 eV, and their lifetimes, which would smooth peaks and dips, are left out.", "A reflectance is a flat surface's at normal incidence, and the colour is that of its mirror reflection in daylight. They and ε are means over polarisations. The film is free-standing and has that mean ε, and the sunlight is AM1.5G. The sphere is far smaller than the wavelength, and a value for a range is a mean over photon energy. The dip is the lowest clear local minimum from 390 to 750 nm, and its place is only rough.", "The lowest plasmon is taken as the first energy at which ε₁ rises through zero with an ε₂ under 2, or under 5 if that zero is sharp. The strongest peak of energy loss can lie far higher. Over 8 eV ε₁ often grazes zero, so the plasmon can be many eV wide, and another zero could have counted. Its energy hasn't been tested against measurement."], "values": {"unscreened_plasma_energy_of_free_electrons_eV": 3.94, "least_unscreened_plasma_energy_over_polarisations_eV": 3.17, "polarisation_of_plasmon_and_onset": "in the direction in which the crystal conducts best", "lowest_plasmon_eV": 14.08, "interband_onset_eV": null, "reflectance_percent": {"450 nm": 55, "550 nm": 58, "633 nm": 61, "650 nm": 62}, "permittivity_at_633_nm": {"ε1": -7.2, "ε2": 17}, "dip_in_reflectance": {"wavelength_nm": 410, "reflectance_percent": 52}, "interband_ε2": {"0.5 eV": 115, "0.75 eV": 64, "1 eV": 36, "1.25 eV": 28, "1.5 eV": 28, "2 eV": 17, "3 eV": 12, "5 eV": 4.8}, "plasmonic_quality_−ε1/ε2_at_633_nm": 0.42, "colour_CIELAB": {"L*": 81, "a*": 0, "b*": 3, "C*": 3}, "sunlight_absorbed_by_an_opaque_piece_percent": 35, "daylight_through_a_10_nm_film_percent": 26, "width_of_hyperbolic_range_eV": 0.0, "absorption_of_a_small_sphere_in_water_um2_per_um3": {"400 to 700 nm": 17, "700 to 1350 nm": 4.5}, "mean_interband_ε2_from_800_to_2500_nm": 49}, "structure": {"cell": {"a": 8.835, "b": 5.032, "c": 7.043, "beta": 103.99}, "sites": [["Mg", "8f", 0.1509, 0.1404, 0.1492], ["Ni", "8f", 0.1337, 0.359, 0.5021], ["Al", "4e", 0, 0.6394, 0.25]], "relaxed_in": "r²SCAN", "starting_structure": "a guess, made by putting other elements into a known structure and scaling its cell"}, "ground_state": {"method": "r²SCAN", "program": "dft", "energy_above_hull_meV_per_atom": 94, "magnetic_order": "none"}, "notes_on_the_results": {"notes": ["The free electrons' plasma energy is 3.94 eV (5.0 at 3° from c, 3.3 along b and 3.2 nearly perpendicular to the bc plane). The plasmon is given for light polarised in the direction in which the crystal conducts best. With the transitions between bands, the lowest plasmon lies at 14.08 eV, where that polarisation's ε₁ rises through zero and ε₂, with the free electrons' part, is 0.73.", "For light polarised in the direction in which the crystal conducts best, the ε₂ of the transitions between bands is already over 1 at 0.3 eV, the lowest energy that is looked at, so no onset is given. A clear window, in which it stays under 1 just above the plasmon, is looked for only where the plasmon lies under 5 eV.", "At 633 nm, by axis, ε is −14 + 16i perpendicular to the ab plane, −5.5 + 17i along b and −2.3 + 19i along a. Depending on the polarisation, the reflectance runs from 55 to 71%, a contrast of 16 points.", "The absorption of a small sphere of it in water has no strong, clear peak between 0.5 and 5 eV, but rises to 108 μm² per μm³ by 5 eV. The sphere's plasmon needs ε₁ near −3.5 and a small ε₂.", "From 0.97 eV to 1.43 eV, ε₁ is negative for one polarisation and positive for another, and that is the widest of several such stretches. But to count as hyperbolic it has to be larger in size than ε₂ in both, and no such range is 0.05 eV wide. Within that stretch it comes nearest at 1.28 eV, where ε is −27 + 31i nearly perpendicular to the ab plane and 4.6 + 32i at 3° from a."]}, "run_times": {"this_property": ["r²SCAN single point with independent-particle optics (10 atoms, 400 k-points, 200-point k-mesh for the optics, 127 bands, k·p interpolation between the k-points): 49 s on 16 vCPUs (Intel Xeon)."]}}